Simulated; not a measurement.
{"series": "A molecule breaks one of a surface atom's bonds (the proton's relay: none; the surface: Si(111), with one H on each top Si atom; the site: 1; the bond: to *Si (a back bond); the atom's end groups: Cl; the atom's bonds to the solid: 3)", "what_changes": "the etchant", "about": "These values are gathered from the members' own records, and the series may have further members that aren't given here. A pair of members is compared in the methods that have both. The methods disagree on it if two put it in opposite orders, each by more than any stated margin, and it's otherwise too close to tell if one is within that margin. Signs are counted likewise. A percentage is null where the mean size is within the margin. Agreement between methods doesn't show that they're right.", "quantities": [{"quantity": "the adsorption energy, in eV", "methods_and_checks": [{"for": ["Cl₂"], "about": "Plane-wave PAW DFT on slabs in the DFT code, with no zero-point terms. A learned potential proposed the structures, r²SCAN+rVV10 converged them, and any other method is a single point on those. Where 17 saddles from the same search were set against experiments, mostly for small molecules on silicon and metals, r²SCAN+rVV10's energy from the gas was off by 0.38 eV on average (70% of their mean size), and too low in 16. Against seven measured activation energies of eliminations from silanes, halodisilanes and germanes in the gas, r²SCAN+rVV10 with zero-point terms was off by 0.18 eV on average (8%), and missed our mark on the changes between like reactions (0.28 eV off, or about 100% of their mean size). On those molecules ωB97M-V (7%) and CCSD(T) (5%) met our marks. The highest step of one atom's removal didn't predict the measured activation energies of eight whole etches of Si and SiO₂, and missed our mark. Three of those, all by halogens or their atoms, had a stage for which no path to a stable product was found, and the other five were off by 0.8 eV on average (about 80%). RPBE has no dispersion term, so can put a state that dispersion binds, as it does a large adsorbed molecule, far too high. The methods' agreement is therefore also counted without it. A value “on a cluster” is a hybrid's on the slab, corrected to the named method on a cluster that is cut from it, and so isn't independent of that hybrid's."}, {"for": ["HCl"], "about": "Plane-wave PAW DFT on slabs in the DFT code, with no zero-point terms. A learned potential proposed the structures, r²SCAN+rVV10 converged them, and any other method is a single point on those. Where 17 saddles from the same search were set against experiments, mostly for small molecules on silicon and metals, r²SCAN+rVV10's energy from the gas was off by 0.38 eV on average (70% of their mean size), and too low in 16. Against seven measured activation energies of eliminations from silanes, halodisilanes and germanes in the gas, r²SCAN+rVV10 with zero-point terms was off by 0.18 eV on average (8%), and missed our mark on the changes between like reactions (0.28 eV off, or about 100% of their mean size). On those molecules ωB97M-V (7%) and CCSD(T) (5%) met our marks. The highest step of one atom's removal didn't predict the measured activation energies of eight whole etches of Si and SiO₂, and missed our mark. Three of those, all by halogens or their atoms, had a stage for which no path to a stable product was found, and the other five were off by 0.8 eV on average (about 80%). RPBE has no dispersion term, so can put a state that dispersion binds, as it does a large adsorbed molecule, far too high. The methods' agreement is therefore also counted without it."}], "members": [{"member": "Cl₂", "note": "Its own record lists a doubt. In its product one of the etchant's halogens bridges two atoms.", "r²SCAN+rVV10": -0.23, "HSE06-D3(BJ)": -0.25, "rev-vdW-DF2": -0.25, "RPBE": 0.16, "ωB97M-V on a cluster": -0.24}, {"member": "HCl", "note": "Its own record lists a doubt.", "r²SCAN+rVV10": -0.18, "HSE06-D3(BJ)": -0.22, "rev-vdW-DF2": -0.18, "RPBE": 0.01, "ωB97M-V": -0.18}], "agreement": {"margin": 0.03, "all methods but RPBE and ωB97M-V on a cluster": {"on_each_member's_sign": {"agree": 2, "disagree": 0}, "on_each_pair's_order": {"agree": 0, "disagree": 0, "too_close_to_tell": 1}}, "all methods": {"on_each_member's_sign": {"agree": 0, "disagree": 1, "too_close_to_tell": 1}, "on_each_pair's_order": {"agree": 0, "disagree": 1}}, "HSE06-D3(BJ) against r²SCAN+rVV10": {"on_each_member's_sign": {"agree": 2, "disagree": 0}, "on_each_pair's_order": {"agree": 0, "disagree": 0, "too_close_to_tell": 1}, "mean_difference": -0.03, "mean_absolute_difference_as_percent_of_the_mean_size": 14.6, "mean_absolute_difference_in_changes_between_members_as_percent_of_their_mean_size": 40.0}, "rev-vdW-DF2 against r²SCAN+rVV10": {"on_each_member's_sign": {"agree": 2, "disagree": 0}, "on_each_pair's_order": {"agree": 1, "disagree": 0}, "mean_difference": -0.01, "mean_absolute_difference_as_percent_of_the_mean_size": 4.9, "mean_absolute_difference_in_changes_between_members_as_percent_of_their_mean_size": 40.0}, "RPBE against r²SCAN+rVV10": {"on_each_member's_sign": {"agree": 0, "disagree": 1, "too_close_to_tell": 1}, "on_each_pair's_order": {"agree": 0, "disagree": 1}, "mean_difference": 0.29, "mean_absolute_difference_as_percent_of_the_mean_size": 141.5, "mean_absolute_difference_in_changes_between_members_as_percent_of_their_mean_size": 400.0}}}]}